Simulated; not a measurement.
{"formula": "BaSeF", "space_group": "C2/m", "property": "infrared spectrum", "method": {"name": "r²SCAN+rVV10, from the harmonic vibrations at Γ and the Born charges, with the response to a field in r²SCAN", "program": "dft", "known_error": "In our tests of r²SCAN on 200 measured infrared and Raman lines of 41 crystals, half of the frequencies were within 1.6% and nine in ten within 7%, soft ones worst, but no intensity was compared with a measurement."}, "notes": ["By symmetry, the optical modes are 5Ag + 4Bg, seen in Raman spectra alone; and 2Au + 4Bu, seen in infrared spectra alone.", "Only a few kinds of bond are examined in naming a mode's motion, so it may also stretch others.", "The lines are at their harmonic, transverse frequencies. Stability away from Γ wasn't calculated. Intensities are areas, averaged over directions and for a mole of the formula as it's written. A relative one has the largest as 100, and is null where symmetry forbids the line. Brackets give the direction of the field that is absorbed. Only the main shares of the kinetic energy are given.", "The remaining notes are on the crystal's structure and ground state.", "The gap in r²SCAN+rVV10 is typically 20 to 30% too narrow, by our tests."], "values": {"infrared_active_lines": 6, "strongest_line_cm-1": 251, "its_intensity_km_per_mol": 211, "total_intensity_km_per_mol": 638, "highest_polar_longitudinal_frequency_cm-1": 327, "lines": [{"frequency_cm-1": 64, "symmetry": "Bg", "relative_intensity": null, "raman_active": true, "kinetic_energy": "Ba 56%, Se 42%"}, {"frequency_cm-1": 82, "symmetry": "Bu (⊥ b)", "relative_intensity": 19, "raman_active": false, "kinetic_energy": "Se 64%, Ba 35%", "motion": "shifts Se₂ groups"}, {"frequency_cm-1": 86, "symmetry": "Ag", "relative_intensity": null, "raman_active": true, "kinetic_energy": "Ba 73%, Se 26%"}, {"frequency_cm-1": 102, "symmetry": "Au (∥ b)", "relative_intensity": 12, "raman_active": false, "kinetic_energy": "Se 66%, Ba 29%", "motion": "shifts Se₂ groups"}, {"frequency_cm-1": 112, "symmetry": "Bu (⊥ b)", "relative_intensity": 23, "raman_active": false, "kinetic_energy": "Se 66%, Ba 32%", "motion": "shifts Se₂ groups"}, {"frequency_cm-1": 120, "symmetry": "Ag", "relative_intensity": null, "raman_active": true, "kinetic_energy": "Se 73%, Ba 25%", "motion": "turns Se₂ groups"}, {"frequency_cm-1": 123, "symmetry": "Bg", "relative_intensity": null, "raman_active": true, "kinetic_energy": "Se 55%, Ba 43%"}, {"frequency_cm-1": 125, "symmetry": "Ag", "relative_intensity": null, "raman_active": true, "kinetic_energy": "Ba 99%"}, {"frequency_cm-1": 197, "symmetry": "Au (∥ b)", "relative_intensity": 74, "raman_active": false, "kinetic_energy": "F 87%"}, {"frequency_cm-1": 201, "symmetry": "Bu (⊥ b)", "relative_intensity": 72, "raman_active": false, "kinetic_energy": "F 89%"}, {"frequency_cm-1": 209, "symmetry": "Bg", "relative_intensity": null, "raman_active": true, "kinetic_energy": "F 96%"}, {"frequency_cm-1": 238, "symmetry": "Ag", "relative_intensity": null, "raman_active": true, "kinetic_energy": "F 97%"}, {"frequency_cm-1": 239, "symmetry": "Bg", "relative_intensity": null, "raman_active": true, "kinetic_energy": "F 99%"}, {"frequency_cm-1": 251, "symmetry": "Bu (⊥ b)", "relative_intensity": 100, "raman_active": false, "kinetic_energy": "F 92%"}, {"frequency_cm-1": 288, "symmetry": "Ag", "relative_intensity": null, "raman_active": true, "kinetic_energy": "Se 100%", "motion": "stretches Se–Se"}]}, "structure": {"cell": {"a": 6.273, "b": 6.371, "c": 7.453, "beta": 103.78}, "sites": [["Ba", "4i", 0.2073, 0, 0.8008], ["Se", "4i", 0.348, 0, 0.3702], ["F", "4g", 0, 0.238, 0]], "relaxed_in": "r²SCAN+rVV10", "starting_structure": "a calculated one, made by putting other elements into a structure from the Materials Project or the Crystallography Open Database and relaxing it with the learned potential PET-OMat"}, "ground_state": {"method": "r²SCAN+rVV10", "program": "dft", "energy_above_hull_meV_per_atom": 0, "magnetic_order": "none"}, "notes_on_the_results": {"notes": ["The Born charges, as means over directions and each element's atoms, are 2.78 for Ba, −1.14 for Se and −1.64 for F. A line's dipole needn't follow from the mean Born charges, since their principal values run from −1.40 to −0.80 for Se."]}, "run_times": {"this_property": ["r²SCAN+rVV10 finite-difference Γ-point phonons with their ground state (6 atoms, 120 k-points): 28 s on 16 vCPUs (AMD EPYC).", "r²SCAN DFPT permittivity and Born charges with their ground state (6 atoms, 120 k-points, further k-points of its own for the field's response): 13 s on 16 vCPUs (AMD EPYC).", "Together these used 11 vCPU-minutes."]}}